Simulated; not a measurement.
{"formula": "Be5Te3Se2", "space_group": "I-4m2", "property": "point defect", "of": {"defect": "Li on Be's site", "site": ["Be", "2a", 0, 0, 0]}, "method": {"name": "DD-RSH-CAM supercell at one k-point, with the atoms held where r²SCAN left them after a search in PBEsol, and corrected for its size", "program": "VASP 6.6.1, with our DFT code for the band gap and the permittivities, and pydefect 0.10.1 for the correction", "known_error": "Four deep acceptors' levels were 0.4 to 1.2 eV deeper than measured."}, "notes": ["Only the nearest neighbours are listed, so longer bonds may be left out.", "A shallow level's depth isn't the hybrid's own, since the model takes its mass and permittivity from the study in r²SCAN.", "The remaining notes are on the crystal's structure and ground state.", "The gap in r²SCAN is typically 20 to 30% too narrow, by our tests.", "With spin–orbit coupling a gap in r²SCAN is usually too narrow, so it needn't be nearer the real one than the gap without."], "caution": "Some of these results are doubtful; see the notes after them.", "structure": {"cell": {"a": 3.871, "c": 27.197}, "sites": [["Be", "2a", 0, 0, 0], ["Be", "4e", 0, 0, 0.1968], ["Be", "4e", 0, 0, 0.4098], ["Te", "2c", 0, 0.5, 0.25], ["Te", "4f", 0, 0.5, 0.6437], ["Se", "4f", 0, 0.5, 0.0451]], "relaxed_in": "r²SCAN", "starting_structure": "a calculated one, made by putting other elements into a structure from the Materials Project or the Crystallography Open Database and relaxing it with the learned potential PET-OMat"}, "values": {"host_band_gap_eV": 2.96, "stable_charges": [0, -1], "transition_levels": [{"charges": "0/-1", "above_valence_band_eV": 0.11, "below_conduction_band_eV": 2.85, "kind": "shallow acceptor"}]}, "ground_state": {"method": "r²SCAN", "program": "our DFT code", "energy_above_hull_meV_per_atom": 34, "magnetic_order": "none"}, "notes_on_the_results": {"notes": ["Charges from +1 to −1 were calculated, in a supercell of 90 atoms whose images lie 11.6 Å apart. There, at one mean-value k-point, away from Γ, VASP relaxed ten defect structures with PBEsol, and then, with r²SCAN, the best at each charge that the defect held. A relaxation stops, often at its first step in the second functional, once it is predicted to gain under 4 meV more in the first or 8 meV in the second, and that gain is counted. One that runs out of steps may have up to 50 meV left. The size correction (after Kumagai and Oba) uses a static permittivity of 8.0 to 8.2 by axis. Of three sites it is on the one that is lowest at a charge of −1, by 0.25 and 0.55 eV in PBEsol. Its other charges were started only there, and on another site its levels may differ.", "VASP then ran DD-RSH-CAM on two of the defect's structures and on the perfect cell, with the atoms held. Those are the states that were stable in r²SCAN or might become so, and the hybrid hasn't tested any other charge. The valence-band top is the perfect cell's highest level, moved by r²SCAN's step from its k-point to the true top, and the gap of 3.0 eV is DD-RSH-CAM's by our DFT code. These values leave out spin–orbit coupling, which narrows the ground state's gap by 0.27 eV. DD-RSH-CAM's share of exact exchange falls from 100% at short range to 16% at long range, which is the inverse of the crystal's electronic permittivity, and is half way between at 0.4 Å.", "As the Fermi level rises through the gap, the defect's charge goes from 0 to −1. (0/−1) is shallow: no deeper state of its hole was found, and a hydrogen-like model with a calculated band mass of 0.53 free-electron masses binds it by roughly 0.11 eV. No positive state was found to be stable in the gap.", "Counting from the valence-band top, the study from r²SCAN's energies, in HSE06's gap of 2.7 eV, has (0/−1) shallow, about 0.11 eV from the valence-band top by a hydrogen-like model.", "At a charge of −1, it has 4 Se at 2.46 Å, where Be had 4 Se at 2.29 Å.", "In DD-RSH-CAM some of the charge is in a band at a charge of 0, so that state is left out.", "These further numbers aren't settled. A state at a charge of 0 isn't counted, since some of the charge is in a band. If it is counted, then by DD-RSH-CAM's own states, at 0 and −1, (0/−1) lies 0.26 eV above the valence-band top. The energy of so spread a hole depends on the cell. At its one k-point, the perfect crystal's highest filled level lies 0.20 eV below the valence-band top, and the hole gains up to 0.23 eV by exchange with itself."]}, "run_times": {"this_property": ["Our DFT code, r²SCAN DFPT permittivity and Born charges with their ground state (10 atoms, 81 k-points, further k-points of its own for the field's response): 16 s on 16 vCPUs (AMD EPYC).", "Our DFT code, RPA@r²SCAN dielectric matrix at one q-point with its ground state (10 atoms, 9 k-points, 850 empty bands, 150 eV screening cutoff): 33 s on 16 vCPUs (AMD EPYC).", "Our DFT code, DD-RSH-CAM single point (10 atoms, 49 k-points): 44 s on 16 vCPUs (AMD EPYC).", "Our DFT code, DD-RSH-CAM's screened stand-in single point with band energies (10 atoms, 49 k-points, bands at 3 k-points): 72 s on 16 vCPUs (AMD EPYC).", "Our DFT code, r²SCAN single point (10 atoms, 49 k-points): 9 s on 4 vCPUs (AMD EPYC).", "Our DFT code, HSE06 single point with band energies (10 atoms, 49 k-points, bands at 3 k-points): 67 s on 16 vCPUs (AMD EPYC).", "Our DFT code, r²SCAN single point with band energies (10 atoms, 144 k-points, bands at 4 k-points): 11 s on 4 vCPUs (AMD EPYC).", "Our DFT code, r²SCAN DFPT Γ-point phonons, permittivity and Born charges with their ground state (10 atoms, 81 k-points, further k-points of its own for the field's response): 34 s on 16 vCPUs (AMD EPYC).", "pydefect, finite-size charge corrections, 10 runs: 2 to 3 s each on 4 vCPUs (AMD EPYC), summing to 27 s.", "Its runs, timed or not, include those on the perfect crystal, and the semilocal search for the defect's structures."]}}